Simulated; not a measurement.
{"formula": "Sc2Ru5GaB2", "space_group": "P4/mbm", "property": "orbital make-up of the electronic states", "method": {"name": "r²SCAN, with Löwdin's projections of the states", "program": "our DFT code", "known_error": "In our tests on 61 crystals, our DFT code and VASP agreed within 0.05 eV on a centre and 1 point on a share nine times in ten, but another choice of orbitals often changes a share by 10 to 60% of itself, and typically moves a centre by 0.1 eV, or by 0.3 for an early metal's d and 0.7 for a metal's p."}, "notes": ["Our DFT code projects the states on free atoms' orbitals, made orthogonal by Löwdin's method, and our own script averages over energy, so counts and shares are approximate.", "A shell's centre is the mean energy of the middle 80% of its filled states, over all its element's atoms, and its marks are the means around their 10% and 90% points. Its count includes its share of the bonds, so a formally empty shell has one too.", "Energies are from the Fermi level, and states are counted down to −12 eV, or −17 for Sc 3d, Ga 4s, Ga 4p and B 2p. A shell may have gaps between its marks, so its centre is a mean and needn't be a level. Weight in a distant band can pull a mark far out, and the centre too.", "Densities of states are of both spins, and are converged to about 5%, except beside narrow peaks and in dips. Those at the Fermi level are averaged over about 0.1 eV, so beside a steep edge they take in its tail.", "The rest of the states lies in shells that aren't named, such as most elements' outer s, or in no orbital, as between the atoms. Most metals' empty p shells aren't projected on, so their neighbours' counts and shares take in part of that weight.", "The d shell of Sc is wide enough to take in part of the neighbours' states, so its weight in the filled states and at the Fermi level can be too high."], "values": {"filled_shells": {"Sc 3d": {"electrons_per_atom": 1.7, "centre_eV": -2.2, "lower_mark_eV": -5.2, "upper_mark_eV": -0.5}, "Ru 4d": {"electrons_per_atom": 7.3, "centre_eV": -2.36, "lower_mark_eV": -5.0, "upper_mark_eV": -0.5}, "Ga 4s": {"electrons_per_atom": 1.1, "centre_eV": -7.08, "lower_mark_eV": -8.9, "upper_mark_eV": -3.9}, "Ga 4p": {"electrons_per_atom": 2.3, "centre_eV": -3.16, "lower_mark_eV": -6.3, "upper_mark_eV": -0.8}, "B 2p": {"electrons_per_atom": 2.4, "centre_eV": -3.89, "lower_mark_eV": -5.6, "upper_mark_eV": -1.2}}, "states_at_the_fermi_level_per_eV_per_atom": 0.77, "mean_states_per_eV_per_atom_in_ranges_from_the_fermi_level": {"−1.5 to 0 eV": 1.1, "−0.3 to 0 eV": 0.81, "0 to 0.3 eV": 0.67, "0 to 1.5 eV": 0.34}, "shares_at_the_fermi_level_percent": {"Ru 4d": 76, "Sc 3d": 10, "B 2p": 5, "Ga 4p": 3, "the rest": 6}, "states_at_the_fermi_level_per_eV_per_atom_of_its_element": {"Sc 3d": 0.38, "Ru 4d": 1.16, "Ga 4s": 0.013, "Ga 4p": 0.24, "B 2p": 0.19}}, "structure": {"cell": {"a": 9.299, "c": 3.023}, "sites": [["Sc", "4g", 0.1743, 0.6743, 0], ["Ru", "2c", 0, 0.5, 0.5], ["Ru", "8j", 0.0709, 0.2149, 0.5], ["Ga", "2a", 0, 0, 0], ["B", "4g", 0.3745, 0.8745, 0]], "relaxed_in": "r²SCAN", "starting_structure": "a calculated one from the Alexandria database"}, "ground_state": {"method": "r²SCAN", "program": "our DFT code", "energy_above_hull_meV_per_atom": 0, "magnetic_order": "none"}, "notes_on_the_results": {"notes": ["Within 1.5 eV of the Fermi level the density of states, per eV and atom and averaged over about 0.1 eV, is highest (1.26) at −1.40 eV. Within 1.5 eV of the Fermi level it is lowest (0.088) at +1.40 eV."]}, "run_times": {"this_property": ["Our DFT code, r²SCAN single point with density of states (20 atoms, 192 k-points, 1,078-point k-mesh for the density of states): 39 s on 16 vCPUs (AMD EPYC)."]}}